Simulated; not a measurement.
{"title": "The resistivity that dilute Cl adds to Rh", "method": "Plane-wave PAW DFT in our DFT code, at 570 eV with a Fermi–Dirac smearing of 0.1 eV. In a small cell of 64 sites, r²SCAN relaxed each defect from one or more shaken starts with no symmetry, and the lowest end was searched for lower electronic and magnetic states in each functional but LAK, which is run without spin, and only where r²SCAN finds no moment. A moment that gains under 0.01 eV is dropped. That form, and up to two within 0.2 eV of it, were then relaxed with their symmetry held in a large cell of 216 sites at the crystal's own lattice, which chose between them. The resistivity is that of a lone defect in the infinite metal, to all orders in the large cell's self-consistent potential (on 3×3×3 k-points), and is averaged over its equivalent sites and orientations. One at.% is one defect for each 100 of the crystal's atoms. PBEsol, RPBE and LAK take the same structure, scaled to their own volume of the crystal. It's the cold, dilute limit, with no phonons, clusters or Kondo effect, and with no spin–orbit coupling unless that is named.", "our tests": "In our r²SCAN tests on about ten symmetric defects in six good metals, a denser mesh or a smearing of 0.04 eV changed the resistivity by at most 2%, and a cell of half the size by at most 4% (or 5% for one very weak scatterer). On 28 impurities' places, about twice as many fresh starts of the same kinds found nothing lower by more than about 0.01 eV, but other kinds of start often did. The functionals' spread is no bound on the error. Every guest between the sites also had a separate search, which began with it in a host atom's place. That found a lower form for about one in twelve, all in compounds, and their records give that form or tell of it. About half of all the guests between the sites also had a wider search in VASP, which led to a form lower than ours for about 4% of them, so some of the rest probably have one too. Where H, B, C, N, O, F, P, S, Cl or Ar stands for a host atom, it was also searched from farther off that site. That found a lower form or pair at about one site in five, as their records say. Other guests had that search only in a few roomy hosts. About 600 of the searched sites also had a wider search in VASP, which led to a still lower form or pair at about 4% of them, so some of the rest probably have one too.", "lab check": "This method passed its lab check on elemental metals. The main method differed from the measured residual resistivities of 67 solutes and vacancies, in 12 elemental metals, by 30% on average, where our limit for passing is 35%. The 6 vacancies were off by a factor of 1.6 on average (5 too high), and the 12 solutes in cobalt by a factor of 1.6 on average (11 too low). The worst was a magnetic solute, too low by a factor of 4.9 in r²SCAN, but within a quarter in three other functionals. The main method differed from 6 less certain values, among them Ru's only two, by a factor of 2.3 on average. We found no measurement for Rh, Ir or a compound.", "host": {"formula": "Rh", "structure": "fcc", "space group": "Fm-3m (225)", "a, b and c in r²SCAN, Å": [3.802, 3.802, 3.802]}, "defects": [{"defect": "Cl between the sites", "the added resistivity in the dilute limit, in µΩ·cm per at.%, as a mean over directions": {"r²SCAN": 4.63, "PBEsol": 4.69, "RPBE": 4.77, "LAK": 4.64}, "the methods' range, as % of their mean": 3, "that resistivity from the small cell, in r²SCAN": {"relaxed": 4.4}, "the relaxed defect, in r²SCAN": {"nearest atoms' distances from it, Å (and those of their sites in the perfect crystal)": ["6 Rh at 2.15 (1.90)"], "largest move of a host atom, Å": 0.25, "swelling of the crystal at a fixed number of sites, Å³, from the stress": 21.1, "Bader charge, e": -0.42}, "search": {"starts": 3, "of which ended in this form": 2, "next lowest ends, in r²SCAN": [{"eV higher, in the small cell": 0.9, "nearest atoms": {"Rh": 4}, "shortest distance, Å": 2.03}]}}, {"defect": "Cl on the Rh site", "the added resistivity in the dilute limit, in µΩ·cm per at.%, as a mean over directions": {"r²SCAN": 4.17, "PBEsol": 4.22, "RPBE": 4.2, "LAK": 4.14}, "the methods' range, as % of their mean": 2, "that resistivity from the small cell, in r²SCAN": {"relaxed": 4.21, "with the host's atoms left on their sites": 4.05}, "the relaxed defect, in r²SCAN": {"nearest atoms' distances from it, Å (and those of their sites in the perfect crystal)": ["4 Rh at 2.41 (2.35)", "4 Rh at 2.79 (2.74)"], "largest move of a host atom, Å": 0.06, "distance from the site's middle, Å": 0.52, "swelling of the crystal at a fixed number of sites, Å³, from the stress": 4.5, "Bader charge, e": -0.4}, "search": {"starts": 2, "of which ended in this form": 1, "next lowest ends, in r²SCAN": [{"eV higher, in the large cell": 0.01, "nearest atoms": {"Rh": 9}, "shortest distance, Å": 2.38}]}, "doubts": ["Some of these results are doubtful; see the notes after them."], "notes_on_the_results": {"doubts": ["Another form lies within 0.04 eV, and may be the real one."]}}], "where it sits": {"about": "Each place's energy over the lowest one's, in eV, with any host atom that it replaces returned to the crystal. Vibrations are left out, and this doesn't say how much dissolves.", "between the sites": {"r²SCAN": 2.42, "PBEsol": 2.43, "RPBE": 2.26}, "on the Rh site": {"r²SCAN": 0.0, "PBEsol": 0.0, "RPBE": 0.0}}, "series": ["The resistivity of Cl between the sites in conductors for wiring", "The resistivity of foreign atoms between the sites of Rh", "The resistivity of Cl in place of an atom in conductors for wiring", "The resistivity of foreign atoms on the Rh site of Rh"], "structures, in r²SCAN": {"crystal": {"primitive vectors, Å": [[0.0, 1.9011, 1.9011], [1.9011, 0.0, 1.9011], [1.9011, 1.9011, 0.0]], "atoms, Å": ["Rh 0 0 0"], "supercell, in primitive vectors": [[6, 0, 0], [0, 6, 0], [0, 0, 6]]}, "Cl between the sites": {"place in the crystal, Å": [1.901, 1.901, 1.901], "nearest atoms, from there": ["Cl 0 0 0", "Rh 0 0 -2.151", "Rh 0 -2.151 0", "Rh 2.151 0 0", "Rh -2.151 0 0", "Rh 0 2.151 0", "Rh 0 0 2.151", "Rh -1.932 -1.932 -1.932", "Rh 1.932 1.932 -1.932", "Rh 1.932 -1.932 1.932", "Rh 1.932 1.932 1.932", "Rh -1.932 -1.932 1.932", "Rh -1.932 1.932 -1.932", "Rh -1.932 1.932 1.932", "Rh 1.932 -1.932 -1.932"]}, "Cl on the Rh site": {"place in the crystal, Å": [0.0, 0.0, 0.0], "nearest atoms, from there": ["Cl 0 -0.521 0", "Rh 1.911 1.923 0", "Rh 0 1.923 -1.911", "Rh 0 1.923 1.911", "Rh -1.911 1.923 0", "Rh 1.934 0.031 1.934", "Rh -1.934 0.031 -1.934", "Rh -1.934 0.031 1.934", "Rh 1.934 0.031 -1.934", "Rh -1.954 -1.938 0", "Rh 0 -1.938 1.954", "Rh 0 -1.938 -1.954", "Rh 1.954 -1.938 0", "Rh 0 3.786 0", "Rh 0 0.015 3.792", "Rh -3.792 0.015 0", "Rh 3.792 0.015 0", "Rh 0 0.015 -3.792", "Rh 0 -3.825 0"]}}, "run_times": ["r²SCAN relaxation of the perfect crystal in our DFT code (1 atoms): 4 s on 8 vCPUs (AMD EPYC).", "r²SCAN relaxations from several starts, without symmetry, in our DFT code, 2 runs (64 to 65 atoms): 972 to 1,084 s each on 16 vCPUs (AMD EPYC).", "r²SCAN search for lower electronic states in our DFT code, 2 runs (64 to 65 atoms): 646 to 740 s each on 16 vCPUs (AMD EPYC).", "PBEsol stresses of the perfect crystal, for its volume, in our DFT code (1 atoms): 6 s on 8 vCPUs (AMD EPYC).", "PBEsol search for lower electronic states in our DFT code, 2 runs (64 to 65 atoms): 255 to 333 s each on 16 vCPUs (AMD EPYC).", "RPBE stresses of the perfect crystal, for its volume, in our DFT code (1 atoms): 6 s on 8 vCPUs (AMD EPYC).", "RPBE search for lower electronic states in our DFT code, 2 runs (64 to 65 atoms): 166 to 337 s each on 16 vCPUs (AMD EPYC).", "r²SCAN relaxation in our DFT code, 3 runs (216 to 217 atoms): 172 to 525 s each on 16 vCPUs (AMD EPYC).", "r²SCAN residual resistivity in our DFT code, 4 runs (64 to 217 atoms): 48 to 410 s each on 16 vCPUs (AMD EPYC).", "PBEsol residual resistivity in our DFT code, 2 runs (216 to 217 atoms): 314 to 560 s each on 16 vCPUs (AMD EPYC).", "RPBE residual resistivity in our DFT code, 2 runs (216 to 217 atoms): 401 to 522 s each on 16 vCPUs (AMD EPYC).", "LAK stresses of the perfect crystal, for its volume, in our DFT code (1 atoms): 7 s on 8 vCPUs (AMD EPYC).", "LAK residual resistivity in our DFT code (217 atoms): 400 s on 16 vCPUs (AMD EPYC).", "r²SCAN single point on the perfect supercell in our DFT code, 2 runs (64 to 216 atoms): 8 to 33 s each on 16 vCPUs (AMD EPYC).", "PBEsol single point on the perfect supercell in our DFT code (216 atoms): 31 s on 16 vCPUs (AMD EPYC).", "RPBE single point on the perfect supercell in our DFT code (216 atoms): 27 s on 16 vCPUs (AMD EPYC).", "r²SCAN stresses of the perfect crystal, for its volume, in our DFT code (1 atoms): 9 s on 8 vCPUs (AMD EPYC).", "r²SCAN residual resistivity in our DFT code, in which at least one calculation stopped for want of memory: 555 s on 16 vCPUs (AMD EPYC).", "r²SCAN residual resistivity in our DFT code (216 atoms): 24 s on one H200.", "LAK residual resistivity in our DFT code, in which at least one calculation stopped for want of memory: 280 s on 16 vCPUs (AMD EPYC).", "LAK residual resistivity in our DFT code (216 atoms): 27 s on one H200."]}